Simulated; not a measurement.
{"formula": "AgHg2F6", "space_group": "P4_2/mnm", "property": "Bader charges", "method": {"name": "r²SCAN, with Bader's analysis of the density", "program": "our DFT code", "known_error": "In our tests on over 100 crystals, our DFT code's and VASP's mean charges of an element differed by 0.01 e in the median, and by about 0.3 e at most, in perchlorates, where our DFT code's match a calculation with all the electrons."}, "notes": ["A Bader charge is not an oxidation state: in a salt it's usually smaller, and in an alloy it also counts how the atoms share the space.", "Our own script averages the atoms' charges, and gives any maximum of the density on a bond between two like atoms of a non-metal or metalloid to those atoms.", "The values leave out spin–orbit coupling.", "The remaining notes are on the crystal's structure and ground state.", "r²SCAN can choose the wrong magnetic order, or give one to a crystal that really has none."], "caution": "The crystal's structure or ground state is in some doubt; see the notes after the results.", "structure": {"cell": {"a": 4.974, "c": 11.551}, "sites": [["Ag", "2a", 0, 0, 0], ["Hg", "4e", 0, 0, 0.3343], ["F", "4f", 0.2911, 0.2911, 0], ["F", "8j", 0.3033, 0.3033, 0.3374]], "relaxed_in": "r²SCAN", "starting_structure": "a calculated one from the Alexandria database"}, "values": {"mean_charges_e": {"Ag": 1.29, "Hg": 1.36, "F": -0.67}, "mean_basin_volumes_Å3": {"Ag": 15.8, "Hg": 19.0, "F": 14.9}}, "ground_state": {"method": "r²SCAN", "program": "our DFT code", "energy_above_hull_meV_per_atom": 56, "magnetic_order": "antiferromagnetic"}, "notes_on_the_results": {"notes": ["The remaining notes are on the crystal's structure and ground state.", "Without a U, the gap in r²SCAN of a compound with moments on an open d shell can be several times too narrow."]}, "run_times": {"this_property": ["Our DFT code, r²SCAN single point with Bader charges (36 atoms, 64 k-points, spin-polarised): 79 s on 16 vCPUs (Intel Xeon)."]}}